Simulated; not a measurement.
{"formula": "Au6SnSb2", "space_group": "Fdd2", "property": "Mössbauer parameters", "of": {"nucleus": "197Au"}, "method": {"name": "r²SCAN", "program": "dft", "known_error": "Those of linear gold(I) were 11 to 38% too small, and those of square-planar gold(III) up to 1.9 mm/s off, most of all where the measured one is near zero."}, "notes": ["Spin–orbit coupling is left out, which can move the gradients at and beside Au, Sn and Sb. In our tests it moved some heavy elements' by next to nothing, and Bi's in Bi₂Se₃ by over half.", "Where the asymmetry is near 1, the signs and Vzz's axis say little."], "structure": {"cell": {"a": 12.511, "b": 17.987, "c": 7.014}, "sites": [["Au", "16b", 0.0312, 0.0933, 0], ["Au", "16b", 0.0688, 0.1616, 0.3569], ["Au", "16b", 0.1009, 0.0385, 0.6384], ["Sn", "8a", 0, 0, 0.3044], ["Sb", "16b", 0.0058, 0.3066, 0.2189]], "relaxed_in": "r²SCAN", "starting_structure": "a calculated one from the Alexandria database"}, "values": {"sites": {"Au1": {"isomer_shift_mm_per_s": null, "quadrupole_splitting_mm_per_s": 1.85, "Vzz_1e21_V_per_m2": 15.8, "asymmetry": 0.81, "Vzz_axis": "at 68° to its shortest bond (to Sb)"}, "Au2": {"isomer_shift_mm_per_s": null, "quadrupole_splitting_mm_per_s": -1.11, "Vzz_1e21_V_per_m2": -9.21, "asymmetry": 0.94, "Vzz_axis": "at 29° to its shortest bond (to Sb)"}, "Au3": {"isomer_shift_mm_per_s": null, "quadrupole_splitting_mm_per_s": 1.27, "Vzz_1e21_V_per_m2": 11.9, "asymmetry": 0.17, "Vzz_axis": "at 76° to its shortest bond (to Sn)"}}}, "ground_state": {"method": "r²SCAN", "program": "dft", "energy_above_hull_meV_per_atom": 69, "magnetic_order": "none"}, "notes_on_the_results": {"notes": ["The parameters are for atoms at rest. Velocities are for the γ ray of 77.3 keV. The splitting has the sign of eQVzz, for the ground level's tabulated quadrupole moment Q of +547 mb (Stone, IAEA, INDC(NDS)-0833, 2021). A site's number counts its element's sites in the structure's order.", "At Au1 the isomer shift comes out as +2.30 mm/s.", "At Au2 the isomer shift comes out as +1.35 mm/s.", "At Au3 the isomer shift comes out as +0.90 mm/s.", "By Löwdin's projections in the DFT code, Au1's d orbitals hold 9.68 electrons, and dxy + dx²−y² − (dxz + dyz)/2 − dz² is −0.09, with z along the axis of Vzz; Au2's d orbitals hold 9.70 electrons, and dxy + dx²−y² − (dxz + dyz)/2 − dz² is +0.02, with z along the axis of Vzz; Au3's d orbitals hold 9.71 electrons, and dxy + dx²−y² − (dxz + dyz)/2 − dz² is −0.06, with z along the axis of Vzz. These counts move charge from anions to cations, so they compare only between sites with like neighbours, and to about 0.03 electron. A positive imbalance makes Vzz more positive, but uneven p orbitals, which aren't counted, often outweigh it.", "The isomer shift is against a source in Pt, from the density at the nucleus by a straight line that is fitted to the measured shifts of 12 sites. It misses those by nearly a fifth of their range, so the shift isn't given as a value."]}, "run_times": {"this_property": ["r²SCAN single point with electric field gradients (18 atoms, 500 k-points): 1.7 min on 16 vCPUs (Intel Xeon).", "r²SCAN single point with electric field gradients on a coarser k-mesh as a check (18 atoms, 240 k-points): 4.1 min on 4 vCPUs (Intel Xeon).", "r²SCAN single point (18 atoms, 240 k-points): 26 s on 16 vCPUs (AMD EPYC).", "Together these used 50 vCPU-minutes."]}}